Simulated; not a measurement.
{"material": "amorphous Si₃₁Ge₂₀Te₄₉", "family": "selector and phase-change alloys", "design": {"base": "Te", "second": "Ge", "second_percent": 20, "third": "Si", "third_percent": 31, "fourth": null, "fourth_percent": 0}, "nominal_atomic_percent": {"Ge": 20.0, "Si": 31.0, "Te": 49.0}, "method": "One cell of this glass, which learned potentials quenched from the melt and DFT then relaxed. One cell's values scatter about the glass's. The melts were cooled under a load, which was chosen to bring six trial glasses near their measured densities. So fast a quench leaves more disorder than a real glass has, and the composition may really crystallise or unmix. VASP then calculated the cells in r²SCAN+rVV10 at one k-point, without spin. A cell counts as relaxed if no force is over 0.15 eV/Å. A learned potential proposes how the ions follow a strain or a field, and directions in which it slides are pinned. That can leave one cell's modulus a fifth too high. The moduli are Voigt's averages, an upper bound. Neighbours are counted within 0.4 Å of the sum of their covalent radii but not across four-membered rings, and their means are over the atoms. The mean bond length averages each kind of bond's median. The formation energy is from the elements' crystals and molecules, whose runs had their own cutoff and k-meshes, with no correction. The electrons' responses are plain r²SCAN's. The spectrum is of independent electrons on a finer mesh, with the empty bands raised by HSE06's shift. Tauc's line is fitted where α is 100,000 to 400,000 per cm. The index is at 1550 nm, from that spectrum alone. The index leaves out the defects' absorption, below the Tauc gap or under 0.25 eV in r²SCAN. A nearly gapless cell's index can be a fifth from the others'.", "check_against_measurements": {"summary": "Against measurements on chalcogenide films and glasses, this method's mean error, and its root-mean-square error in a change, were: density 3% low and 4% (32 cases, and 1 with no value); Young's modulus 14% low and 20% (32 cases); index 7% high and 11% (18 cases); dielectric constant κ 4% high and 24% (8 cases, and 2 with no value); Tauc gap 22% low and 29% (27 cases). Over amorphous materials of all sorts, they were 1% high and 2% for 50 bond lengths, and 1% high and 13% for 53 coordination numbers. Between like materials the Tauc gap did no better than predicting no change. There were too few cases to judge dielectric constant κ. No formation energy or thermal conductivity was compared.", "properties": {"density": {"bar": "met", "least_change_taken_as_resolved": "10%"}, "Young's modulus": {"bar": "missed, with an error in a change of 20%, against a bar of 13% and 44% for predicting no change", "least_change_taken_as_resolved": "22%"}, "refractive index": {"bar": "missed, with an error in a change of 11%, against a bar of 3.5% and 22% for predicting no change", "least_change_taken_as_resolved": "13%"}, "mean bond length": {"bar": "missed, with an error in a change of 2.7% among films, against a bar of 2% and 22% for predicting no change", "least_change_taken_as_resolved": "4%"}, "mean coordination number": {"bar": "missed, with an error in a change of 13% (15% among films), against a bar of 10% and 69% for predicting no change", "least_change_taken_as_resolved": "17%"}}, "failed": {"Tauc gap, between like materials": "an error in a change of 29%, against a bar of 9% and 24% for predicting no change"}}, "atoms_in_the_cell": {"Ge": 20, "Si": 31, "Te": 49}, "density_g_per_cm3": 4.581, "youngs_modulus_gpa": 30.235, "mean_coordination": 3.02, "mean_bond_length_angstrom": 2.541, "formation_energy_ev_per_atom": 0.062, "refractive_index": 3.78, "tauc_gap_ev": 0.867, "bulk_modulus_gpa": 20.515, "shear_modulus_gpa": 12.052, "hse06_gap_between_levels_at_gamma_ev": 0.761, "failures": ["It gave no response to a field. The electrons didn't reach self-consistency."], "structure_from_the_learned_potential": {"cubic_cell_side_angstrom": 14.553, "positions_angstrom": {"Ge": [[10.046, 2.015, 9.441], [7.6, 7.634, 10.411], [9.429, 9.676, 1.997], [8.393, 7.468, 2.317], [13.495, 8.343, 14.312], [12.348, 7.773, 1.982], [0.555, 0.367, 10.942], [5.638, 4.073, 6.56], [11.399, 9.766, 3.539], [12.058, 12.231, 2.838], [6.213, 6.351, 5.528], [3.17, 3.281, 5.752], [10.695, 13.729, 1.38], [14.032, 3.416, 6.875], [11.686, 2.765, 5.872], [2.682, 5.84, 8.509], [9.445, 12.975, 4.747], [9.677, 12.263, 8.388], [6.348, 6.169, 1.807], [11.077, 0.309, 5.631]], "Si": [[5.261, 13.245, 14.181], [5.471, 13.266, 10.463], [2.024, 10.783, 4.68], [2.428, 10.6, 14.226], [3.95, 13.441, 12.226], [12.889, 5.967, 3.624], [0.517, 4.925, 3.62], [1.829, 11.856, 8.298], [9.026, 12.396, 0.387], [1.179, 11.107, 1.608], [12.016, 2.122, 13.354], [14.353, 5.87, 6.801], [13.613, 2.321, 11.523], [12.543, 10.561, 14.032], [7.541, 13.703, 13.689], [6.224, 2.427, 0.567], [10.08, 10.361, 10.129], [4.062, 11.97, 7.42], [0.546, 3.247, 0.14], [5.258, 13.949, 7.004], [9.514, 9.48, 12.348], [8.201, 1.299, 14.537], [12.032, 14.515, 14.109], [2.241, 11.836, 12.237], [5.696, 6.575, 9.478], [0.253, 13.005, 12.314], [14.21, 13.819, 14.42], [12.941, 11.637, 11.962], [13.643, 11.899, 1.073], [10.297, 7.265, 12.778], [10.183, 10.458, 14.339]], "Te": [[10.266, 6.349, 0.772], [7.021, 9.305, 12.339], [7.735, 11.62, 2.452], [0.447, 10.573, 6.615], [7.441, 2.245, 5.961], [0.406, 2.564, 4.453], [11.196, 13.483, 11.945], [1.911, 6.189, 5.37], [7.867, 13.558, 11.201], [9.266, 1.132, 2.289], [12.613, 10.303, 9.86], [1.854, 10.255, 10.278], [6.454, 4.247, 9.055], [9.02, 5.689, 11.35], [4.848, 3.699, 13.426], [8.682, 7.082, 4.88], [6.8, 3.745, 2.65], [2.875, 1.175, 11.961], [4.707, 7.179, 3.524], [5.754, 6.322, 13.867], [4.843, 10.858, 0.523], [13.22, 13.826, 4.543], [12.365, 3.491, 9.695], [9.05, 8.713, 8.528], [5.177, 7.915, 7.402], [11.352, 14.413, 8.258], [3.683, 6.586, 10.945], [4.451, 10.62, 5.318], [1.923, 4.886, 1.499], [12.696, 3.588, 0.696], [1.974, 3.081, 8.19], [1.199, 0.932, 0.99], [4.944, 0.729, 9.052], [2.041, 12.859, 3.204], [0.229, 6.746, 9.066], [12.701, 6.792, 12.364], [11.11, 4.151, 3.701], [5.531, 11.046, 9.26], [7.524, 12.665, 6.665], [9.58, 2.618, 12.83], [9.643, 3.682, 7.282], [0.851, 3.974, 12.277], [1.282, 9.015, 3.029], [12.603, 7.312, 5.756], [0.68, 14.114, 8.434], [4.921, 0.418, 1.462], [10.616, 11.015, 6.237], [1.549, 8.249, 13.771], [4.653, 0.827, 5.083]]}}, "structure_relaxed_by_dft": {"cubic_cell_side_angstrom": 14.594, "positions_angstrom": {"Ge": [[10.061, 2.097, 9.528], [7.626, 7.624, 10.393], [9.424, 9.676, 1.933], [8.39, 7.479, 2.292], [13.512, 8.415, 14.356], [12.287, 7.802, 1.924], [0.535, 0.323, 11.009], [5.641, 4.071, 6.505], [11.377, 9.748, 3.521], [12.024, 12.268, 2.874], [6.232, 6.366, 5.479], [3.172, 3.271, 5.618], [10.722, 13.792, 1.39], [14.046, 3.584, 6.687], [11.674, 2.814, 5.973], [2.699, 5.814, 8.526], [9.494, 13.001, 4.764], [9.729, 12.356, 8.462], [6.37, 6.134, 1.78], [11.081, 0.354, 5.675]], "Si": [[5.268, 13.22, 14.261], [5.452, 13.233, 10.563], [2.048, 10.827, 4.731], [2.418, 10.615, 14.306], [3.936, 13.41, 12.322], [12.93, 6.04, 3.561], [0.542, 5.014, 3.527], [1.842, 11.891, 8.386], [9.037, 12.438, 0.415], [1.16, 11.165, 1.617], [12.048, 2.171, 13.407], [14.394, 5.996, 6.747], [13.655, 2.28, 11.563], [12.551, 10.634, 14.114], [7.538, 13.716, 13.774], [6.232, 2.347, 0.6], [10.121, 10.407, 10.145], [4.078, 11.978, 7.534], [0.591, 3.256, 0.126], [5.336, 13.913, 7.114], [9.542, 9.549, 12.342], [8.224, 1.256, 0.037], [12.078, 0.019, 14.19], [2.218, 11.83, 12.316], [5.688, 6.545, 9.485], [0.254, 13.016, 12.396], [14.243, 13.873, 14.484], [12.955, 11.702, 12.051], [13.656, 11.967, 1.127], [10.378, 7.347, 12.707], [10.189, 10.51, 14.357]], "Te": [[10.287, 6.392, 0.651], [7.066, 9.223, 12.393], [7.715, 11.62, 2.452], [0.435, 10.706, 6.646], [7.464, 2.175, 6.046], [0.355, 2.64, 4.334], [11.279, 13.608, 11.995], [1.959, 6.194, 5.329], [7.851, 13.503, 11.284], [9.273, 1.136, 2.345], [12.669, 10.425, 9.896], [1.825, 10.258, 10.35], [6.457, 4.218, 9.013], [9.201, 5.728, 11.224], [4.863, 3.612, 13.492], [8.692, 7.245, 4.882], [6.653, 3.717, 2.707], [2.874, 1.092, 12.043], [4.719, 7.24, 3.448], [6.001, 6.133, 13.831], [4.86, 10.821, 0.529], [13.211, 13.944, 4.517], [12.46, 3.472, 9.703], [9.049, 8.803, 8.516], [5.128, 7.867, 7.398], [11.373, 14.524, 8.337], [3.683, 6.579, 10.977], [4.458, 10.63, 5.423], [2.065, 4.827, 1.484], [12.795, 3.721, 0.635], [1.794, 3.022, 8.012], [1.178, 0.941, 1.01], [4.98, 0.677, 9.152], [2.058, 12.888, 3.257], [0.275, 6.832, 9.021], [12.784, 6.918, 12.314], [11.197, 4.196, 3.758], [5.54, 11.005, 9.375], [7.597, 12.618, 6.715], [9.568, 2.652, 12.957], [9.656, 3.778, 7.379], [0.868, 3.931, 12.284], [1.337, 9.077, 3.045], [12.715, 7.485, 5.661], [0.63, 14.109, 8.501], [4.909, 0.353, 1.485], [10.727, 11.116, 6.328], [1.551, 8.249, 13.939], [4.798, 0.75, 5.158]]}}, "run_times": ["melt and quench on a learned NEP in LAMMPS, and an anneal on PET-MAD-S 1.6, 6 runs (100 atoms): 1,125 to 1,175 s each on 4 vCPUs (AMD EPYC).", "r²SCAN+rVV10 relaxation in VASP, 6 runs (100 atoms): 342 to 1,248 s each on 16 vCPUs (AMD EPYC, Intel Xeon).", "r²SCAN response to a field in VASP, 3 runs (100 atoms): 1,608 to 2,621 s each on 16 vCPUs (AMD EPYC, Intel Xeon).", "r²SCAN+rVV10 force constants in VASP, 3 runs (100 atoms): 417 to 682 s each on 16 vCPUs (AMD EPYC).", "r²SCAN+rVV10 elastic constants in VASP, 6 runs (100 atoms): 580 to 2,929 s each on 16 vCPUs (AMD EPYC, Intel Xeon).", "HSE06 levels in VASP, 4 runs (100 atoms): 132 to 759 s each on 16 vCPUs (AMD EPYC).", "r²SCAN optical spectrum in VASP, 4 runs (100 atoms): 408 to 900 s each on 16 vCPUs (AMD EPYC, Intel Xeon).", "r²SCAN response to a field in VASP, with no result: 6,924 s on 16 vCPUs (AMD EPYC)."]}